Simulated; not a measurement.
{"formula": "Ag4AuAl", "space_group": "Cmmm", "property": "Mössbauer parameters", "of": {"nucleus": "197Au"}, "method": {"name": "r²SCAN", "program": "dft", "known_error": "Those of linear gold(I) were 11 to 38% too small, and those of square-planar gold(III) up to 1.9 mm/s off, most of all where the measured one is near zero."}, "notes": ["Spin–orbit coupling is left out, which can move the gradients at and beside Au. In our tests it moved some heavy elements' by next to nothing, and Bi's in Bi₂Se₃ by over half.", "The line was fitted to shifts from −1.47 to +2.45 mm/s, so one outside that range may be further off."], "structure": {"cell": {"a": 3.973, "b": 12.774, "c": 3.989}, "sites": [["Ag", "4i", 0, 0.3333, 0], ["Ag", "4j", 0, 0.1639, 0.5], ["Au", "2a", 0, 0, 0], ["Al", "2c", 0.5, 0, 0.5]], "relaxed_in": "r²SCAN", "starting_structure": "a calculated one from the Alexandria database"}, "values": {"sites": {"Au": {"isomer_shift_mm_per_s": null, "quadrupole_splitting_mm_per_s": -1.09, "Vzz_1e21_V_per_m2": -10.2, "asymmetry": 0.19, "Vzz_axis": "along b"}}}, "ground_state": {"method": "r²SCAN", "program": "dft", "energy_above_hull_meV_per_atom": 56, "magnetic_order": "none"}, "notes_on_the_results": {"notes": ["The parameters are for atoms at rest. Velocities are for the γ ray of 77.3 keV. The splitting has the sign of eQVzz, for the ground level's tabulated quadrupole moment Q of +547 mb (Stone, IAEA, INDC(NDS)-0833, 2021).", "At Au the isomer shift comes out as +2.46 mm/s.", "By Löwdin's projections in the DFT code, Au's d orbitals hold 9.69 electrons, and dxy + dx²−y² − (dxz + dyz)/2 − dz² is −0.07, with z along the axis of Vzz. These counts move charge from anions to cations, so they compare only between sites with like neighbours, and to about 0.03 electron. A positive imbalance makes Vzz more positive, but uneven p orbitals, which aren't counted, often outweigh it.", "The isomer shift is against a source in Pt, from the density at the nucleus by a straight line that is fitted to the measured shifts of 12 sites. It misses those by nearly a fifth of their range, so the shift isn't given as a value."]}, "run_times": {"this_property": ["r²SCAN single point with electric field gradients (6 atoms, 3,822 k-points): 54 s on 4 vCPUs (Intel Xeon).", "r²SCAN single point with electric field gradients on a coarser k-mesh as a check (6 atoms, 1,920 k-points): 71 s on 4 vCPUs (Intel Xeon).", "r²SCAN single point (6 atoms, 864 k-points): 26 s on 4 vCPUs (AMD EPYC).", "Together these used 10 vCPU-minutes."]}}